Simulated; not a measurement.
{"formula": "ZnC4O4·2H2O", "space_group": "C2/c", "property": "lattice thermal conductivity", "of": {"temperature_K": 600}, "method": {"name": "the phonons' Boltzmann equation with three-phonon, four-phonon and isotope scattering, and wave-like tunnelling between branches, on forces from r²SCAN", "program": "The DFT code, phono3py 4.13 and FourPhonon 1.3, with our own scripts for the force constants", "known_error": "In our tests near 300 K, some in PBEsol, crystals that were too anharmonic for this method or had imaginary modes came out at 0.3 to 4 times the measured value."}, "notes": ["An element's sites are numbered in the order in which the structure lists them.", "Wavevectors q are in the reciprocal axes of the conventional cell.", "The remaining notes are on the crystal's structure and ground state.", "The gap in r²SCAN is typically 20 to 30% too narrow, by our tests."], "caution": "Some of these results are doubtful; see the notes after them.", "values": {"conductivity_W_per_m_K": null}, "structure": {"cell": {"a": 13.133, "b": 7.17, "c": 7.753, "beta": 123.65}, "sites": [["Zn", "4c", 0.25, 0.25, 0], ["H", "8f", 0.0268, 0.1862, 0.941], ["H", "8f", 0.1388, 0.0782, 0.1329], ["C", "8f", 0.0417, 0.3716, 0.3401], ["C", "8f", 0.1397, 0.3817, 0.5564], ["O", "8f", 0.1068, 0.1293, 0.9952], ["O", "8f", 0.1257, 0.2876, 0.6797], ["O", "8f", 0.2301, 0.4824, 0.6057]], "relaxed_in": "r²SCAN", "starting_structure": "a measured one from the Crystallography Open Database"}, "ground_state": {"method": "r²SCAN", "program": "dft", "energy_above_hull_meV_per_atom": 222, "magnetic_order": "none"}, "notes_on_the_results": {"notes": ["The conductivity isn't settled, since at 600 K the calculated widths of its phonons are on average 51.4% of their frequencies, counting none as over 100%, and we trust this perturbation theory only up to 8%. Without four-phonon scattering, whose calculated rates are unsure once they are so high, the mean width would be 10.0%. The fitted force constants give no imaginary phonon.", "The solution itself came to 1.95 W/(m K), as a mean over directions. That and the figures below may be far off, and count as no values. In our tests, crystals that were too anharmonic mostly came out at 0.4 to 0.9 times their measured conductivities, but CuI at 4 times. The force constants were fitted to the forces in 70 randomly displaced supercells, with Born charges found by perturbation theory with r²SCAN.", "By direction, the solution came to 1.90 W/(m K) along a, 1.07 along b and 2.10 along c, and its principal values are 1.07, 1.67 and 3.12. The lowest lies along b.", "The heat capacity is 2.99 MJ/(m³ K). In displacements as large as classical thermal motion's, the cubic forces are 22% of the harmonic ones. The strongest bonds set that figure, which says little of a loosely held atom. Over all the modes, most of which carry little heat, the phonons' widths are on average 51.4% of their frequencies, and would be 10.0% without four-phonon scattering. Four-phonon collisions make 71% of the scattering of those that carry the heat.", "Half of the heat is carried by phonons below 59 cm⁻¹, and nine tenths below 223, in a spectrum that reaches 3561 and whose widest gap runs from 2281 to 3443. Half is carried by free paths of over 0.56 nm, in modes that hold 0.84% of the heat capacity. Half is carried by phonons that are faster than 2.3 km/s, and half by those that live longer than 0.23 ps. These medians follow whichever modes still carry the heat, so more scattering can raise them. Those figures are of the mean over directions. In the worst one, half of the heat is carried by modes that hold 0.35% of the heat capacity, and the carriers' velocities have a median component that way of 1.5 km/s, and their lifetimes a median of 0.29 ps. In the best, those are 0.63%, 1.9 km/s and 0.18 ps.", "By frequency, in steps of 50 cm⁻¹ from zero, the shares of the heat are 45, 22, 12, 7, 6 and 2%, with 5% above 300. By branch, counted from the lowest at each wavevector, the first 6 carry 15, 32, 7, 2, 2 and 3%, and the other 84 together 39%.", "These are the 8 modes with the largest shares of the heat on this mesh of 210 wavevectors, each with its number of equivalent wavevectors, its frequency, speed and lifetime, and their joint share: branch 7 at q = (0, 0, 1/5), ×2, 91 cm⁻¹, 6.8 km/s, 0.42 ps, 4.9%; branch 2 at q = (1/3, 0, −1/5), ×2, 30 cm⁻¹, 3.5 km/s, 1.3 ps, 4.1%; branch 2 at q = (1/3, 1/7, 0), ×4, 38 cm⁻¹, 2.8 km/s, 1.2 ps, 3.9%; branch 2 at q = (1/3, 1/7, −1/5), ×4, 34 cm⁻¹, 3.6 km/s, 0.70 ps, 3.5%; branch 2 at q = (1/3, 0, 0), ×2, 33 cm⁻¹, 3.2 km/s, 1.2 ps, 3.0%; branch 2 at q = (0, 1/7, 0), ×2, 18 cm⁻¹, 2.7 km/s, 2.4 ps, 2.7%; branch 1 at q = (0, 0, 1/5), ×2, 22 cm⁻¹, 2.2 km/s, 2.0 ps, 2.6%; branch 1 at q = (1/3, 0, 0), ×2, 20 cm⁻¹, 2.2 km/s, 1.8 ps, 2.2%. The modes nearest Γ also stand for the longer waves that the mesh misses, so their shares, and those of the lowest frequencies, depend on the mesh. The four-phonon rates are sampled at random, so the lifetime and share of a mode that is scattered mostly that way can be far off.", "It would be 25% higher without four-phonon scattering, the same with one isotope of each element, and the same by relaxation times. Tunnelling between modes gives 95% of it, or 1.8 W/(m K), which is left out of the shares of the heat above. In grains of 100 nm, whose walls scatter every phonon, it is 1.95 W/(m K), or 100% as much. That includes 1.8 W/(m K) of tunnelling, which was calculated again with the walls' scattering added to the modes' widths. Of the heat in those grains, tunnelling aside, half is carried below 61 cm⁻¹ and nine tenths below 224, and the lowest three branches carry 54%. With tunnelling, the conductivity within such a grain is 1.90 W/(m K) along a, 1.07 along b and 2.10 along c. Tunnelling isn't calculated again for the mean values without four-phonon scattering and with one isotope of each element, but is held at 1.8 W/(m K).", "By the fitted force constants, the lowest optical mode at Γ is 66 cm⁻¹, with 85% of its kinetic energy on O (47% on O3 and 30% on O1) and 11% on C; and the lowest mode of the waves that double the cell, at q = (1/2, 1/2, 1/2), is 32 cm⁻¹, with 45% of its kinetic energy on O (16% on O1 and 15% on O3), 38% on Zn and 15% on C. Under 40 cm⁻¹ the fit can be off by tens of cm⁻¹, and can hide a weak instability. A mode can be low because its atoms are heavy, so these shares needn't show which atom is held most loosely.", "At 600 K its phonons are strongly damped. Heat then also shifts their frequencies, which is left out, and can change the value by a third or more. The widths and the four-phonon share may be too high, and the conductivity too low, since the crystal has stiff bonds, with phonons up to 3561 cm⁻¹, and where such bonds swing, as in a molecular ion, this method can overstate four-phonon scattering. Hydrogen's zero-point motion is large, and its effect on the force constants is left out. In our test, r²SCAN gave LiH 1.5 times its measured conductivity, and NaH 3 times a pressed pellet's.", "A separate calculation of its harmonic spectrum, by frozen waves, found no imaginary mode at its own wavevectors."]}, "run_times": {"this_property": ["Drawing of randomly displaced supercells: 4 s on 4 vCPUs (AMD EPYC).", "r²SCAN single point, 74 runs: from 4 s (90 atoms, 4 k-points) to 21 s (150 atoms, 2×2×2 k-mesh) on 16 vCPUs, summing to 12 min.", "r²SCAN DFPT permittivity and Born charges with their ground state (30 atoms, 36 k-points, further k-points of its own for the field's response): 15 s on 16 vCPUs (AMD EPYC).", "phono3py and FourPhonon, phonon Boltzmann transport with three-phonon scattering and randomly sampled four-phonon processes, after a fit of force constants to given forces (30 atoms, 210 three-phonon q-points): 10 min on 16 vCPUs (AMD EPYC).", "Together these used 5.9 vCPU-hours."]}}